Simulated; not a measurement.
{"formula": "LiI", "space_group": "Fm-3m", "property": "the electronic and static permittivities, Born charges and optical vibrations at Γ", "method": {"name": "the dielectric response, starting from the crystal as relaxed in PBE", "program": "our DFT code", "run_in": "PBE", "as_run": ["Our DFT code calculated the response to a field and the vibrations at Γ by perturbation theory in PBE, for the relaxed crystal."], "by_quantity": ["birefringence: PBE, of the electrons alone, at long wavelengths; in size", "refractive index: PBE, of the electrons alone, at long wavelengths"], "in_general": "Perturbation theory gives the electronic permittivity and, except in most magnets, the Born charges. Where it can't take the ground state's functional, another stands in. Harmonic vibrations give the ions' part. Against measurements, r²SCAN's electronic permittivity was typically 5% off (HSE06's 2%), at worst 31% high or 66% low, and the top frequency 3%. Across 120 crystals, r²SCAN's static permittivity was typically 4% off below 20, and 21% above. Our DFT code gives the electrons' response and force constants. A repeat uses VASP. Our own scripts take slopes where runs give only forces or Berry phases, impose symmetry and sum rules, find the modes, and apply Gonze and Lee's formulas."}, "notes": ["Our DFT code calculated the response to a field and the vibrations at Γ by perturbation theory in PBE, for the relaxed crystal."], "structure": {"cell": {"a": 6.019}, "sites": [["Li", "4a", 0, 0, 0], ["I", "4b", 0.5, 0.5, 0.5]], "relaxed_in": "PBE", "starting_structure": "a measured one from the Crystallography Open Database"}, "values": {"electronic_permittivity": 4.12, "static_permittivity": 21.6, "refractive_index": 2.031, "birefringence": 0, "lowest_optical_vibration_at_Γ_in_cm⁻¹": 117, "highest_vibration_at_Γ_without_the_longitudinal_shift_in_cm⁻¹": 117, "highest_vibration_at_Γ_with_the_longitudinal_shift_in_cm⁻¹": 268}, "notes_on_the_results": {"notes": ["Electronic permittivity ε∞, with the ions held: 4.12. Well below the gap and above the vibrations, the mean gives a refractive index of 2.031.", "Born charges in e, as means over directions: Li +1.32, I −1.32.", "Static permittivity, with the ions free and the cell held: 21.6. The ions' part comes from the vibration at 117 cm⁻¹, whose kinetic energy is 95% Li.", "Optical vibrations at Γ, without the longitudinal shift, in cm⁻¹: 117* (×3). Those marked * are infrared-active. With the field that a long polar wave brings, the highest frequency in any direction is 268 cm⁻¹."]}, "run_times": {"this_calculation": ["Our DFT code, PBE DFPT Γ-point phonons, permittivity and Born charges with their ground state (2 atoms, 6×6×6 k-mesh, 6×6×6 k-mesh for the field's response in a reduced basis): 7 s on 4 vCPUs (Intel Xeon)."]}}